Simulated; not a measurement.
{"formula": "Ba2IrSi", "space_group": "R3m", "property": "optical response and colour of a metal", "method": {"name": "r²SCAN+rVV10", "program": "dft", "known_error": "In our tests on 21 metals, its reflectance near 633 nm missed the measured one by 4 percentage points in the median, but by 19 to 28 in copper, TiN and AuAl₂, and in an earlier test by 38 in VN."}, "notes": ["The spectrum is that of independent particles, without local fields or spin–orbit coupling. The free electrons' damping isn't calculated, but taken as 0.1 eV. The transitions between bands are smeared by 0.1 eV, and their lifetimes, which would smooth peaks and dips, are left out.", "A reflectance is a flat surface's at normal incidence, and the colour is that of its mirror reflection in daylight. They and ε are means over polarisations. The film is free-standing and has that mean ε, and the sunlight is AM1.5G. The sphere is far smaller than the wavelength, and a value for a range is a mean over photon energy. The dip is the lowest clear local minimum from 390 to 750 nm, and its place is only rough.", "Local fields would change ε most for light polarised perpendicular to its layers.", "The lowest plasmon is taken as the first energy at which ε₁ rises through zero with an ε₂ under 2, or under 5 if that zero is sharp. The strongest peak of energy loss can lie far higher."], "structure": {"cell": {"a": 4.207, "c": 27.007}, "sites": [["Ba", "3a", 0, 0, 0], ["Ba", "3a", 0, 0, 0.1677], ["Ir", "3a", 0, 0, 0.4171], ["Si", "3a", 0, 0, 0.7505]], "relaxed_in": "r²SCAN+rVV10", "starting_structure": "a calculated one from the Alexandria database"}, "values": {"unscreened_plasma_energy_of_free_electrons_eV": 3.03, "least_unscreened_plasma_energy_over_polarisations_eV": 1.15, "polarisation_of_plasmon_and_onset": "across c", "lowest_plasmon_eV": 5.73, "interband_onset_eV": null, "reflectance_percent": {"450 nm": 41, "550 nm": 46, "633 nm": 46, "650 nm": 46}, "permittivity_at_633_nm": {"ε1": -1.9, "ε2": 11}, "dip_in_reflectance": {"wavelength_nm": 400, "reflectance_percent": 36}, "interband_ε2": {"0.5 eV": 39, "0.75 eV": 24, "1 eV": 25, "1.25 eV": 20, "1.5 eV": 12, "2 eV": 11, "3 eV": 4.9, "5 eV": 3.5}, "plasmonic_quality_−ε1/ε2_at_633_nm": 0.18, "colour_CIELAB": {"L*": 73, "a*": 0, "b*": 5, "C*": 5}, "sunlight_absorbed_by_an_opaque_piece_percent": 49, "daylight_through_a_10_nm_film_percent": 43, "width_of_hyperbolic_range_eV": 0.0, "absorption_of_a_small_sphere_in_water_um2_per_um3": {"400 to 700 nm": 27, "700 to 1350 nm": 8.8}, "mean_interband_ε2_from_800_to_2500_nm": 22}, "ground_state": {"method": "r²SCAN+rVV10", "program": "dft", "energy_above_hull_meV_per_atom": 79, "magnetic_order": "none"}, "notes_on_the_results": {"notes": ["The free electrons' plasma energy is 3.03 eV (3.6 across c and 1.2 along c). The plasmon is given for light polarised across c, where the crystal conducts best. That polarisation's ε₁ first rises through zero at 4.69 eV, but with an ε₂ of 3.4 that is too damped to count as a plasmon. With such a loss a zero counts only if its width is under a fifth of its energy, and this one's width is 2.17 eV. The lowest zero that is sharp, or has little loss, is the plasmon at 5.73 eV. By axis, the lowest plasmons are: 5.73 eV (a zero at 4.69 eV is too damped) across c and 4.99 eV (a zero at 0.12 eV is too damped) along c.", "Up to 8 eV, the mean ε₂ of the transitions between bands has a local peak of 7.2 at 3.3 eV. For light polarised across c, the ε₂ of the transitions between bands is already over 1 at 0.3 eV, the lowest energy that is looked at, so no onset is given. A clear window, in which it stays under 1 just above the plasmon, is looked for only where the plasmon lies under 5 eV.", "At 633 nm, by axis, ε is −4.2 + 13i across c and 2.7 + 6.3i along c. Depending on the polarisation, it reflects 54% across c and 29% along c, a contrast of 26 points by the unrounded values.", "Between 0.5 and 5 eV, a small sphere of it in water absorbs with its most prominent peak at 4.88 eV, where its cross-section for each volume is 81 μm² per μm³ and ε is −1.3 + 4.3i for the polarisation that absorbs most. The sphere's plasmon needs ε₁ near −3.5 and a small ε₂.", "From 0.3 eV, the lowest energy that is looked at, to 4.11 eV, ε₁ is negative for one polarisation and positive for another, and that is the widest of several such stretches. But to count as hyperbolic it has to be larger in size than ε₂ in both, and no such range is 0.05 eV wide. Within that stretch it comes nearest at 2.88 eV, where ε is −4.4 + 6.2i across c and 4.5 + 3.8i along c."]}, "run_times": {"this_property": ["r²SCAN+rVV10 single point with independent-particle optics (4 atoms, 400 k-points, 74 bands, k·p interpolation between the k-points): 45 s on 4 vCPUs (AMD EPYC)."]}}